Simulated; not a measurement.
{"title": "A matched pair for the selective deposition of Mo: MoOCl₄, with no inhibitor, on Mo(110) and on methoxylated cristobalite", "precursor": "MoOCl₄ [tetrachlorooxomolybdenum]", "co-reactant": "H₂ [hydrogen]", "series": ["Selective deposition: each precursor, with no inhibitor, on two surfaces. The first is bare Mo(110), and the second is α-cristobalite SiO₂(101) with 4.9 OCH₃ per nm²", "Selective deposition: MoOCl₄ [tetrachlorooxomolybdenum], with no inhibitor, on two surfaces. The first is bare Mo(110), and the second is each member in turn"], "method": "Plane-wave PAW DFT, on periodic slabs. Learned potentials quenched any glass and proposed the poses and paths, and r²SCAN+rVV10 refined the lowest, so it gives the structures, bond lengths and charges. The other functionals' energies are single points on those structures, with hybrids only where the slab has a gap. A lower pose or path may exist, and only a few sorts of first reaction were searched.", "known_errors": "Such calculations failed our test of whether they predict a measured selectivity. A kinetic rule, which we fixed beforehand, turned their energies into a call of growth on one surface, on the other, or with no selectivity. It was right for 22 of 50 published cases (44%), where always saying “no selectivity” is right for 25. Of the 25 selective cases it got 6 and had 3 backwards, and it called 9 of the other 25 selective. Where all the functionals agreed it was right for 19 of 38. On 24 further cases it got 11, as does that same guess. This tests the slabs, the energies and that rule together, and says nothing of any one energy's accuracy. The simpler comparisons of rates that are given here weren't tested themselves, and neither they nor the methods' agreement should be read as a forecast of whether or where a film grows. Each surface is one small, ideal patch, which is taken to stay as it is. A rate is that of the most reactive site that was found, however scarce, so a face with few such sites can seem as reactive as one with many. Steps, grain boundaries, dirt, later reactions, the precursor's decomposition in the gas and the growth of nuclei are left out, so a ratio of first steps' rates isn't a film's selectivity. This method's transition states missed our check against measurements: r²SCAN+rVV10 put 18 of 19, mostly of small molecules on silicon and metals, lower against the gas than experiments do, and was off by 0.38 eV on average (76% of their mean size, or 3.7 decades in a rate at 250 °C), and rev-vdW-DF2 by 0.30 eV (59%). A second check judged r²SCAN+rVV10's mean errors by pass marks that we fixed beforehand. Its measurements are mostly of small molecules, and its desorptions mostly of weakly bound ones, near 200 K. The 55 free-energy barriers to desorption from metals were 22% off, mostly too high, which passes, but is no better than guessing one value for all (rev-vdW-DF2 was 30% off, mostly too low, and misses). Without Au and Ag r²SCAN+rVV10's error is 32%, which would miss. The 31 on bare oxides and graphite were 18% off, which passes (rev-vdW-DF2 was 29% off, and misses). The 20 prefactors of desorption were 1.5 decades off, mostly too high, which only just passes, but is no better than guessing one value for all. The 16 free-energy barriers to a first reaction on metals were 26% off, mostly too low, which misses (rev-vdW-DF2 was 26% off, mostly too low, and misses). The 14 free-energy barriers to a layer's decomposition on metals were 51% off, mostly too high, which misses, and is no better than guessing one value for all (rev-vdW-DF2 was 50% off, and misses). The worst was four times too high, in a perfect layer that left its fragments no free site, and 3 more layers gave no value. The 10 chances that a precursor reacts at a collision were 4.2 decades off, too high in 8, which misses, and is no better than guessing one value for all (rev-vdW-DF2 was 4.0 decades off, too high in 8, and misses). About half of those references are our estimates from the dose that saturates a face, whereas the calculation is for its best site. The 12 chances that H₂ or CH₄ reacts at a collision with a metal were 1.6 decades off, too high in 12, which passes (rev-vdW-DF2 was 1.0 decades off, too high in 10, and passes). The 43 full layers' densities were 27% off, which misses. On metals the outcome was right for 42 of 43 molecules that react on heating, and 18 of 27 that leave whole, which misses. Another 5 of its slowest cases hadn't ended. No rate was checked for a precursor of Mo, Ru or Hf, on a native oxide, or for any precursor on a layer.", "definitions": "Energies are electronic ones, in eV, with no zero-point term. A binding energy, a top and a reaction energy count from the surface and the molecule apart, and are negative where they lie lower. A reaction's top is its highest saddle, or what stands in for one, and its products may lie higher still. Its barrier is that top above the whole molecule's bound state, as it's given. No barrier was searched between that state and the gas or a path's start, so the desorption barrier is taken as the binding's size. A reaction's values are those of the site where its path was followed, and its product may lie lower at another. A table of the fastest reaction's rates takes each method's own fastest at each temperature. A star marks what is bound to the surface, and ·H a molecule or ligand that has taken up a hydrogen.", "rates": {"about": "Rates are by transition-state theory, from each named method's energies on r²SCAN+rVV10's structures, with a value for each temperature. The spread is the range of the methods' logarithms. rev-vdW-DF2 and optB88-vdW are close kin, so their agreement shows little. Gases are ideal, with their translation, rigid rotation, symmetry number and spin. Calculated vibrations are r²SCAN+rVV10's harmonic ones, of the whole molecule and of the surface's light atoms that it engages. A small imaginary one counts as real, and any under 50 cm⁻¹ is raised to that. Estimated vibrations come from a rule of ours, which turns a gas's rigid motions into soft vibrations and is fitted to calculated ones, so their prefactors are only typical ones. On 919 calculated states, most of them outside that fit, it misses the free energy's thermal part by 12% on average (about 13-fold in a rate at 280 °C), and by far more with bulky ligands, so it's shifted to match a like calculated state where there is one. Every site is taken to cover 0.2 nm², to match the calculated one, to ignore its neighbours and to trap each molecule that strikes it while it's empty. Desorption follows from that by detailed balance. “At once” marks a constant over kT/h, about 10¹³ s⁻¹, where this theory fails and no spread is given. A reaction's rate is how fast an unreacted site is converted for good, if that were its only reaction. A product can fall back until its by-product leaves, or until a further step uses it up, which is assumed to take a second. Only the time that a site spends unreacted is counted, so a rate can exceed that step's. An H atom that splits off an arriving molecule on a metal is assumed not to return. The rate includes the wait for a molecule, so it can't exceed the collisions, and methods that all reach that limit may still differ on the barrier. Tunnelling, other conformers and a weakly bound molecule's free gliding are left out, so the spread isn't the whole error. These are single steps on an ideal face, and not rates of growth.", "celsius": [250, 400, 550], "pressures_Pa": {"precursor": 10, "co-reactant": 100}}, "surfaces": {"Mo(110)": {"is": "bare Mo(110)", "work_function_eV": {"r²SCAN+rVV10": 4.74}}, "methoxylated cristobalite": {"is": "α-cristobalite SiO₂(101) with 4.9 OCH₃ per nm²", "slab's_band_edges_from_the_vacuum_eV": {"r²SCAN+rVV10": {"highest_filled": -6.72, "lowest_empty": -0.47}, "HSE06-D3(BJ)": {"highest_filled": -7.58, "lowest_empty": -0.55}}}}, "precursor_on_the_clean_surfaces": {"Mo(110)": {"cell": "1.12 nm², 64 atoms before the gas, 3×3 k-points and 540 eV", "doubts": ["Some of these results are doubtful; see the notes after them."], "whole_molecule": "No adsorbed state in which it stays whole is given.", "fastest_reaction_by_r²SCAN+rVV10_at_400_C": {"equation": "MoOCl₄ → MoOCl₃* + Cl*", "doubts": ["Some of these results are doubtful; see the notes after them."], "sort": "scission of its Mo–Cl bond", "bader_charge_of_the_gas's_atoms_at_its_end_e": -2.13, "reaction_energy_eV": {"r²SCAN+rVV10": -7.1, "rev-vdW-DF2": -6.48, "optB88-vdW": -6.42, "spread": "0.68 eV (10%)"}, "vibrations": "calculated", "notes_on_the_results": {"doubts": ["No barrier was found on the path to its product, so its rate is an upper limit."]}}, "log10_rate_of_the_fastest_reaction_per_site_per_second": {"r²SCAN+rVV10": [4.2, 4.1, 4.1], "rev-vdW-DF2": [4.2, 4.1, 4.1], "optB88-vdW": [4.2, 4.1, 4.1], "spread": [0.0, 0.0, 0.0]}, "other_reactions": [{"equation": "MoOCl₄ → MoCl₄* + O*", "doubts": ["Some of these results are doubtful; see the notes after them."], "r²SCAN+rVV10": {"top_eV": -6.28, "reaction_energy_eV": -8.04}, "notes_on_the_results": {"doubts": ["Its saddle is DFT's version of a proposed path's top, and wasn't joined to the reactants and the product, so a higher one may lie on the way.", "Its reaction energy is that of a lower form of the product, to which no way was calculated."]}}], "notes_on_the_results": {"doubts": ["No bound state of the whole molecule was found.", "The search for poses also met a reacted state (MoOCl₄ → MoOCl* + Cl* + Cl* + Cl*) at about -8.4 eV in r²SCAN+rVV10, below the bound molecule and every product on the surface that is given. No path to it is given, so the molecule may be held more firmly than these values and rates suggest."]}}, "methoxylated cristobalite": {"cell": "1.63 nm², 136 atoms before the gas, 1×1 k-points and 540 eV", "doubts": ["Some of these results are doubtful; see the notes after them."], "whole_molecule": {"held_by": "no bond or hydrogen bond, going by distances", "shortest_distances_Å": {"its Mo to the face's O": 2.58}, "bader_charge_of_the_bound_molecule_e": -0.03, "binding_energy_eV": {"r²SCAN+rVV10": -0.73, "rev-vdW-DF2": -0.5, "optB88-vdW": -0.78, "HSE06-D3(BJ)": -0.75, "ωB97M-V": -0.81, "spread": "0.31 eV (42%)"}, "vibrations": "calculated", "desorption": {"log10_prefactor_per_second_at_400_C": 17.1, "log10_rate_constant_per_second": {"r²SCAN+rVV10": [11.4, 12.7, "at once"], "rev-vdW-DF2": ["at once", "at once", "at once"], "optB88-vdW": [10.9, 12.3, 13.2], "HSE06-D3(BJ)": [11.2, 12.5, "at once"], "ωB97M-V": [10.6, 12.1, 13.0]}}}, "fastest_reaction_by_r²SCAN+rVV10_at_400_C": {"equation": "OMe* + MoOCl₄ → Cl* + MoOCl₃(OMe)", "sort": "a swap of its Cl for the face's OMe", "lengths_at_its_top_Å": {"O–Si, parting": 2.09, "Mo–O, forming": 1.99, "Cl–Si, forming": 2.15}, "barrier_eV": {"r²SCAN+rVV10": 1.37, "rev-vdW-DF2": 1.26, "optB88-vdW": 1.33, "HSE06-D3(BJ)": 1.4, "ωB97M-V": 1.49, "spread": "0.23 eV (17%)"}, "top_eV": {"r²SCAN+rVV10": 0.64, "rev-vdW-DF2": 0.75, "optB88-vdW": 0.56, "HSE06-D3(BJ)": 0.65, "ωB97M-V": 0.68, "spread": "0.19 eV (30%)"}, "reaction_energy_with_the_by_product_in_the_gas_eV": {"r²SCAN+rVV10": 0.06, "rev-vdW-DF2": 0.05, "optB88-vdW": 0.11, "HSE06-D3(BJ)": 0.04, "ωB97M-V": 0.07, "spread": "0.07 eV"}, "desorption_barrier_of_the_by_product_eV": {"r²SCAN+rVV10": 0.42, "rev-vdW-DF2": 0.31, "optB88-vdW": 0.53, "HSE06-D3(BJ)": 0.47, "ωB97M-V": 0.48, "spread": "0.22 eV (52%)"}, "vibrations": "calculated", "log10_prefactor_per_second_at_400_C": 11.9}, "log10_rate_of_the_fastest_reaction_per_site_per_second": {"r²SCAN+rVV10": [-8.4, -6.9, -5.9], "rev-vdW-DF2": [-9.5, -7.7, -6.5], "optB88-vdW": [-7.6, -6.2, -5.3], "HSE06-D3(BJ)": [-8.6, -7.0, -5.9], "ωB97M-V": [-8.8, -7.2, -6.1], "spread": [1.9, 1.5, 1.2]}, "other_reactions": [{"equation": "OMe* + MoOCl₄ → MoOCl₄(OMe)*, bound by one of its O in the place of that OMe", "doubts": ["Some of these results are doubtful; see the notes after them."], "r²SCAN+rVV10": {"top_eV": 0.52, "reaction_energy_eV": -0.52}, "notes_on_the_results": {"doubts": ["At 400 °C its product mostly falls back.", "Its top has no imaginary vibration among the atoms that were moved, so it's very flat, or needs more of the face to move."]}}, {"equation": "MoOCl₄ → MoOCl₄*, with its Mo=O added across a bond of the face's Si, which opens", "r²SCAN+rVV10": {"reaction_energy_eV": 0.84}, "notes_on_the_results": {"doubts": ["At 400 °C its product mostly falls back."]}}], "notes_on_the_results": {"doubts": ["D3's coefficients for Mo switch near these structures, by a step of about 0.10 eV for each such atom, so HSE06-D3(BJ)'s values are less sure."]}}}, "co_reactant_on_the_clean_surface": {"Mo(110)": {"cell": "1.12 nm², 64 atoms before the gas, 3×3 k-points and 510 eV", "whole_molecule": {"held_by": "2 bonds between its H and the face's Mo", "shortest_distances_Å": {"its H to the face's Mo": 1.88}, "its_most_stretched_bond": "H–H, by 17%", "bader_charge_of_the_bound_molecule_e": -0.17, "binding_energy_eV": {"r²SCAN+rVV10": -0.5, "rev-vdW-DF2": -0.4, "optB88-vdW": -0.35, "spread": "0.15 eV (30%)"}, "vibrations": "calculated", "desorption": {"log10_prefactor_per_second_at_400_C": 14.4, "log10_rate_constant_per_second": {"r²SCAN+rVV10": [10.2, 11.2, 11.7], "rev-vdW-DF2": [11.1, 11.9, 12.3], "optB88-vdW": [11.6, 12.3, 12.6], "spread": [1.4, 1.1, 0.9]}}}, "fastest_reaction_by_r²SCAN+rVV10_at_400_C": {"equation": "H₂ → H* + H*", "doubts": ["Some of these results are doubtful; see the notes after them."], "sort": "scission of its H–H bond", "lengths_at_its_top_Å": {"H–H, parting": 1.06}, "bader_charge_of_the_gas's_atoms_at_its_end_e": -0.98, "barrier_eV": {"r²SCAN+rVV10": 0.05, "rev-vdW-DF2": 0.07, "optB88-vdW": 0.08, "spread": "0.03 eV"}, "top_eV": {"r²SCAN+rVV10": -0.45, "rev-vdW-DF2": -0.34, "optB88-vdW": -0.27, "spread": "0.18 eV (40%)"}, "reaction_energy_eV": {"r²SCAN+rVV10": -1.62, "rev-vdW-DF2": -1.41, "optB88-vdW": -1.33, "spread": "0.29 eV (18%)"}, "vibrations": "calculated", "log10_prefactor_per_second_at_400_C": 13.0, "notes_on_the_results": {"doubts": ["By r²SCAN+rVV10 at 400 °C its H could return within a second, so its rate holds only if that H is carried off."]}}, "log10_rate_of_the_fastest_reaction_per_site_per_second": {"r²SCAN+rVV10": [6.2, 6.2, 6.1], "rev-vdW-DF2": [6.2, 6.1, 6.0], "optB88-vdW": [6.2, 6.0, 5.9], "spread": [0.0, 0.2, 0.2]}}}, "comparison": {"about": "These are calculated steps on ideal slabs, and no forecast of whether or where a film grows, even where the methods agree. A rule that we built on such steps called 22 of 50 published cases of selective deposition rightly (44%), where always saying “no selectivity” gets 25. What follows comes from the same states as the rates above. The precursor's uptake is how often an empty site gains it for at least a second. Where the bound molecule stays that long, every collision is assumed to count, less any that a calculated saddle before that state turns back. Otherwise it's the collisions times the chance of its likeliest reaction that leaves its central atom there. It has a range where a product can fall back or carry that atom off, or where the whole molecule, if it ignored its neighbours, would fill most sites but leaves within a second, as the further step that uses that state up takes a second or no time. Where r²SCAN+rVV10 has a by-product leave within that second, its calculated exit is the further step, and gives no range.", "log10_of_the_precursor's_uptake_on_Mo(110)_over_that_on_methoxylated cristobalite": {"r²SCAN+rVV10": ["11.5 to 14.1", "10.1 to 15.1", "9.2 to 15.7"], "rev-vdW-DF2": ["13.2 to 15.4", "11.4 to 16.1", "10.3 to 16.5"], "optB88-vdW": ["10.8 to 13.3", "9.6 to 14.5", "8.8 to 15.2"], "spread": [2.4, 1.8, 1.5]}, "at_400_C": "By r²SCAN+rVV10, on Mo(110) the precursor is taken up by reacting (MoOCl₄ → MoOCl₃* + Cl*), at about 10^4 s⁻¹. On Mo(110) DFT didn't search for a barrier on the way to that path's start, so the rate may be too high. On methoxylated cristobalite the precursor is taken up by reacting (OMe* + MoOCl₄ → MoOCl₄(OMe)*, bound by one of its O in the place of that OMe), at under 10^-10 s⁻¹, or at about 10^-6 s⁻¹ if that product, which can fall back, is used up at once. Its calculated uptake is at least tenfold faster on Mo(110) by all 3 methods."}}